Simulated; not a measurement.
{"formula": "Hf3ZrO8", "space_group": "P-1", "property": "shifts of the vibrations at Γ with pressure", "method": {"name": "harmonic modes at Γ, from force constants by perturbation theory in r²SCAN, in cells with 2% less and more volume, with the shape and atoms relaxed", "program": "The DFT code, with our own scripts for the modes and their slopes", "known_error": "In our tests on 14 insulators without moments, half of 62 measured slopes, all under 10 cm⁻¹ per GPa, were met within 0.4, and nine in ten within 1.1."}, "notes": ["A Grüneisen parameter is −d ln ν/d ln V, and a slope is that times the frequency over the bulk modulus, both at zero pressure and 0 K.", "In our tests, two codes' Grüneisen parameters differed by up to 0.15 for lines above 170 cm⁻¹, and mostly by up to 0.4 for those from 90 to 150, and none under 90 was compared. For a line near 90 cm⁻¹ that pressure softens fast, they were −5.9 and −4.4.", "Polar modes are taken at their transverse frequencies.", "The cell's angles change too, so the axes' changes needn't add up to the volume's.", "The values leave out spin–orbit coupling.", "The remaining notes are on the crystal's structure and ground state.", "The gap in r²SCAN is typically 20 to 30% too narrow, by our tests."], "values": {"highest_mode_slope_cm-1_per_GPa": 3.2, "highest_mode_gruneisen_parameter": 0.78, "least_gruneisen_parameter_of_modes_from_50_cm-1": null, "modes": [{"frequency_cm-1": 88, "symmetry": "Au", "allowed_in": "infrared", "gruneisen_parameter": 2.5, "slope_cm-1_per_GPa": 1.1, "kinetic_energy_and_motion": "Hf 88%"}, {"frequency_cm-1": 97, "symmetry": "Ag", "allowed_in": "Raman", "gruneisen_parameter": 2.6, "slope_cm-1_per_GPa": 1.4, "kinetic_energy_and_motion": "Hf 69%, Zr 18%"}, {"frequency_cm-1": 106, "symmetry": "Au", "allowed_in": "infrared", "gruneisen_parameter": 2.0, "slope_cm-1_per_GPa": 1.1, "kinetic_energy_and_motion": "Hf 86%"}, {"frequency_cm-1": 110, "symmetry": "Ag", "allowed_in": "Raman", "gruneisen_parameter": null, "slope_cm-1_per_GPa": null, "kinetic_energy_and_motion": "O 62%, Hf 33%"}, {"frequency_cm-1": 115, "symmetry": "Ag", "allowed_in": "Raman", "gruneisen_parameter": null, "slope_cm-1_per_GPa": null, "kinetic_energy_and_motion": "Hf 55%, O 35%"}, {"frequency_cm-1": 135, "symmetry": "Ag", "allowed_in": "Raman", "gruneisen_parameter": 2.1, "slope_cm-1_per_GPa": 1.5, "kinetic_energy_and_motion": "Hf 91%"}, {"frequency_cm-1": 137, "symmetry": "Au", "allowed_in": "infrared", "gruneisen_parameter": 2.0, "slope_cm-1_per_GPa": 1.5, "kinetic_energy_and_motion": "Hf 86%"}, {"frequency_cm-1": 140, "symmetry": "Ag", "allowed_in": "Raman", "gruneisen_parameter": 1.9, "slope_cm-1_per_GPa": 1.4, "kinetic_energy_and_motion": "Hf 75%, Zr 22%"}, {"frequency_cm-1": 147, "symmetry": "Ag", "allowed_in": "Raman", "gruneisen_parameter": 1.4, "slope_cm-1_per_GPa": 1.1, "kinetic_energy_and_motion": "Hf 87%"}, {"frequency_cm-1": 154, "symmetry": "Ag", "allowed_in": "Raman", "gruneisen_parameter": 1.4, "slope_cm-1_per_GPa": 1.2, "kinetic_energy_and_motion": "Hf 69%, Zr 16%"}, {"frequency_cm-1": 162, "symmetry": "Au", "allowed_in": "infrared", "gruneisen_parameter": 1.9, "slope_cm-1_per_GPa": 1.6, "kinetic_energy_and_motion": "Hf 66%, Zr 23%"}, {"frequency_cm-1": 171, "symmetry": "Ag", "allowed_in": "Raman", "gruneisen_parameter": 1.39, "slope_cm-1_per_GPa": 1.3, "kinetic_energy_and_motion": "Hf 86%"}, {"frequency_cm-1": 179, "symmetry": "Au", "allowed_in": "infrared", "gruneisen_parameter": 1.43, "slope_cm-1_per_GPa": 1.4, "kinetic_energy_and_motion": "Hf 96%"}, {"frequency_cm-1": 188, "symmetry": "Ag", "allowed_in": "Raman", "gruneisen_parameter": 1.48, "slope_cm-1_per_GPa": 1.5, "kinetic_energy_and_motion": "Hf 89%"}, {"frequency_cm-1": 192, "symmetry": "Au", "allowed_in": "infrared", "gruneisen_parameter": 1.08, "slope_cm-1_per_GPa": 1.1, "kinetic_energy_and_motion": "Hf 85%"}, {"frequency_cm-1": 203, "symmetry": "Ag", "allowed_in": "Raman", "gruneisen_parameter": null, "slope_cm-1_per_GPa": null, "kinetic_energy_and_motion": "Hf 68%, O 32%"}, {"frequency_cm-1": 217, "symmetry": "Au", "allowed_in": "infrared", "gruneisen_parameter": null, "slope_cm-1_per_GPa": null, "kinetic_energy_and_motion": "O 71%, Hf 19%"}, {"frequency_cm-1": 223, "symmetry": "Au", "allowed_in": "infrared", "gruneisen_parameter": 2.12, "slope_cm-1_per_GPa": 2.5, "kinetic_energy_and_motion": "O 85%"}, {"frequency_cm-1": 231, "symmetry": "Ag", "allowed_in": "Raman", "gruneisen_parameter": 1.91, "slope_cm-1_per_GPa": 2.3, "kinetic_energy_and_motion": "O 44%, Hf 28%, Zr 27%"}, {"frequency_cm-1": 235, "symmetry": "Au", "allowed_in": "infrared", "gruneisen_parameter": 1.57, "slope_cm-1_per_GPa": 1.9, "kinetic_energy_and_motion": "Zr 58%, O 28%"}, {"frequency_cm-1": 236, "symmetry": "Ag", "allowed_in": "Raman", "gruneisen_parameter": -0.01, "slope_cm-1_per_GPa": 0.0, "kinetic_energy_and_motion": "Zr 44%, Hf 30%, O 27%"}, {"frequency_cm-1": 252, "symmetry": "Au", "allowed_in": "infrared", "gruneisen_parameter": null, "slope_cm-1_per_GPa": null, "kinetic_energy_and_motion": "O 83%, Hf 16%"}, {"frequency_cm-1": 262, "symmetry": "Au", "allowed_in": "infrared", "gruneisen_parameter": 0.67, "slope_cm-1_per_GPa": 0.9, "kinetic_energy_and_motion": "Zr 47%, Hf 30%, O 24%"}, {"frequency_cm-1": 267, "symmetry": "Ag", "allowed_in": "Raman", "gruneisen_parameter": 1.1, "slope_cm-1_per_GPa": 1.5, "kinetic_energy_and_motion": "Hf 46%, Zr 38%, O 16%"}, {"frequency_cm-1": 276, "symmetry": "Au", "allowed_in": "infrared", "gruneisen_parameter": 2.11, "slope_cm-1_per_GPa": 3.1, "kinetic_energy_and_motion": "Zr 40%, O 31%, Hf 29%"}, {"frequency_cm-1": 283, "symmetry": "Ag", "allowed_in": "Raman", "gruneisen_parameter": 1.31, "slope_cm-1_per_GPa": 1.9, "kinetic_energy_and_motion": "Hf 40%, Zr 34%, O 26%"}, {"frequency_cm-1": 290, "symmetry": "Au", "allowed_in": "infrared", "gruneisen_parameter": null, "slope_cm-1_per_GPa": null, "kinetic_energy_and_motion": "O 91%"}, {"frequency_cm-1": 293, "symmetry": "Ag", "allowed_in": "Raman", "gruneisen_parameter": null, "slope_cm-1_per_GPa": null, "kinetic_energy_and_motion": "O 86%"}, {"frequency_cm-1": 314, "symmetry": "Au", "allowed_in": "infrared", "gruneisen_parameter": 0.9, "slope_cm-1_per_GPa": 1.5, "kinetic_energy_and_motion": "O 84%; stretches Hf–O"}, {"frequency_cm-1": 320, "symmetry": "Ag", "allowed_in": "Raman", "gruneisen_parameter": 2.61, "slope_cm-1_per_GPa": 4.4, "kinetic_energy_and_motion": "O 84%; stretches Hf–O"}, {"frequency_cm-1": 330, "symmetry": "Au", "allowed_in": "infrared", "gruneisen_parameter": 1.42, "slope_cm-1_per_GPa": 2.5, "kinetic_energy_and_motion": "O 85%"}, {"frequency_cm-1": 332, "symmetry": "Ag", "allowed_in": "Raman", "gruneisen_parameter": 1.25, "slope_cm-1_per_GPa": 2.2, "kinetic_energy_and_motion": "O 91%"}, {"frequency_cm-1": 333, "symmetry": "Au", "allowed_in": "infrared", "gruneisen_parameter": 2.79, "slope_cm-1_per_GPa": 4.9, "kinetic_energy_and_motion": "O 91%; stretches Hf–O"}, {"frequency_cm-1": 334, "symmetry": "Ag", "allowed_in": "Raman", "gruneisen_parameter": null, "slope_cm-1_per_GPa": null, "kinetic_energy_and_motion": "O 94%"}, {"frequency_cm-1": 339, "symmetry": "Au", "allowed_in": "infrared", "gruneisen_parameter": 1.31, "slope_cm-1_per_GPa": 2.3, "kinetic_energy_and_motion": "O 88%; stretches Hf–O"}, {"frequency_cm-1": 342, "symmetry": "Au", "allowed_in": "infrared", "gruneisen_parameter": 2.91, "slope_cm-1_per_GPa": 5.2, "kinetic_energy_and_motion": "O 89%; stretches Hf–O"}, {"frequency_cm-1": 346, "symmetry": "Ag", "allowed_in": "Raman", "gruneisen_parameter": 2.41, "slope_cm-1_per_GPa": 4.4, "kinetic_energy_and_motion": "O 83%; stretches Hf–O and Zr–O"}, {"frequency_cm-1": 374, "symmetry": "Ag", "allowed_in": "Raman", "gruneisen_parameter": 1.56, "slope_cm-1_per_GPa": 3.1, "kinetic_energy_and_motion": "O 96%"}, {"frequency_cm-1": 381, "symmetry": "Au", "allowed_in": "infrared", "gruneisen_parameter": 1.93, "slope_cm-1_per_GPa": 3.9, "kinetic_energy_and_motion": "O 97%"}, {"frequency_cm-1": 387, "symmetry": "Ag", "allowed_in": "Raman", "gruneisen_parameter": 2.02, "slope_cm-1_per_GPa": 4.1, "kinetic_energy_and_motion": "O 97%; stretches Hf–O"}, {"frequency_cm-1": 389, "symmetry": "Au", "allowed_in": "infrared", "gruneisen_parameter": 2.63, "slope_cm-1_per_GPa": 5.4, "kinetic_energy_and_motion": "O 79%; stretches Hf–O"}, {"frequency_cm-1": 391, "symmetry": "Ag", "allowed_in": "Raman", "gruneisen_parameter": 1.62, "slope_cm-1_per_GPa": 3.4, "kinetic_energy_and_motion": "O 100%"}, {"frequency_cm-1": 404, "symmetry": "Au", "allowed_in": "infrared", "gruneisen_parameter": 0.96, "slope_cm-1_per_GPa": 2.0, "kinetic_energy_and_motion": "O 95%; stretches Hf–O"}, {"frequency_cm-1": 473, "symmetry": "Au", "allowed_in": "infrared", "gruneisen_parameter": 1.55, "slope_cm-1_per_GPa": 3.9, "kinetic_energy_and_motion": "O 98%; stretches Hf–O"}, {"frequency_cm-1": 478, "symmetry": "Ag", "allowed_in": "Raman", "gruneisen_parameter": 1.29, "slope_cm-1_per_GPa": 3.2, "kinetic_energy_and_motion": "O 98%"}, {"frequency_cm-1": 480, "symmetry": "Au", "allowed_in": "infrared", "gruneisen_parameter": null, "slope_cm-1_per_GPa": null, "kinetic_energy_and_motion": "O 99%; stretches Hf–O and Zr–O"}, {"frequency_cm-1": 486, "symmetry": "Ag", "allowed_in": "Raman", "gruneisen_parameter": 0.62, "slope_cm-1_per_GPa": 1.6, "kinetic_energy_and_motion": "O 99%; stretches Hf–O"}, {"frequency_cm-1": 489, "symmetry": "Ag", "allowed_in": "Raman", "gruneisen_parameter": null, "slope_cm-1_per_GPa": null, "kinetic_energy_and_motion": "O 99%; stretches Hf–O"}, {"frequency_cm-1": 495, "symmetry": "Au", "allowed_in": "infrared", "gruneisen_parameter": null, "slope_cm-1_per_GPa": null, "kinetic_energy_and_motion": "O 99%; stretches Hf–O"}, {"frequency_cm-1": 503, "symmetry": "Au", "allowed_in": "infrared", "gruneisen_parameter": 1.41, "slope_cm-1_per_GPa": 3.7, "kinetic_energy_and_motion": "O 98%; stretches Hf–O"}, {"frequency_cm-1": 508, "symmetry": "Ag", "allowed_in": "Raman", "gruneisen_parameter": null, "slope_cm-1_per_GPa": null, "kinetic_energy_and_motion": "O 100%; stretches Hf–O"}, {"frequency_cm-1": 513, "symmetry": "Au", "allowed_in": "infrared", "gruneisen_parameter": 0.72, "slope_cm-1_per_GPa": 1.9, "kinetic_energy_and_motion": "O 99%; stretches Hf–O"}, {"frequency_cm-1": 514, "symmetry": "Ag", "allowed_in": "Raman", "gruneisen_parameter": 0.67, "slope_cm-1_per_GPa": 1.8, "kinetic_energy_and_motion": "O 99%; stretches Hf–O"}, {"frequency_cm-1": 545, "symmetry": "Ag", "allowed_in": "Raman", "gruneisen_parameter": 1.25, "slope_cm-1_per_GPa": 3.6, "kinetic_energy_and_motion": "O 99%; stretches Hf–O"}, {"frequency_cm-1": 550, "symmetry": "Au", "allowed_in": "infrared", "gruneisen_parameter": 1.0, "slope_cm-1_per_GPa": 2.9, "kinetic_energy_and_motion": "O 99%; stretches Hf–O"}, {"frequency_cm-1": 552, "symmetry": "Ag", "allowed_in": "Raman", "gruneisen_parameter": 1.06, "slope_cm-1_per_GPa": 3.1, "kinetic_energy_and_motion": "O 99%; stretches Hf–O"}, {"frequency_cm-1": 564, "symmetry": "Ag", "allowed_in": "Raman", "gruneisen_parameter": 1.13, "slope_cm-1_per_GPa": 3.4, "kinetic_energy_and_motion": "O 100%; stretches Hf–O"}, {"frequency_cm-1": 587, "symmetry": "Au", "allowed_in": "infrared", "gruneisen_parameter": 1.58, "slope_cm-1_per_GPa": 4.9, "kinetic_energy_and_motion": "O 99%; stretches Hf–O"}, {"frequency_cm-1": 592, "symmetry": "Ag", "allowed_in": "Raman", "gruneisen_parameter": 1.67, "slope_cm-1_per_GPa": 5.2, "kinetic_energy_and_motion": "O 99%; stretches Hf–O"}, {"frequency_cm-1": 593, "symmetry": "Au", "allowed_in": "infrared", "gruneisen_parameter": 1.5, "slope_cm-1_per_GPa": 4.7, "kinetic_energy_and_motion": "O 99%; stretches Hf–O"}, {"frequency_cm-1": 623, "symmetry": "Ag", "allowed_in": "Raman", "gruneisen_parameter": 1.4, "slope_cm-1_per_GPa": 4.6, "kinetic_energy_and_motion": "O 100%; stretches Hf–O"}, {"frequency_cm-1": 651, "symmetry": "Au", "allowed_in": "infrared", "gruneisen_parameter": 1.18, "slope_cm-1_per_GPa": 4.0, "kinetic_energy_and_motion": "O 100%; stretches Hf–O"}, {"frequency_cm-1": 654, "symmetry": "Ag", "allowed_in": "Raman", "gruneisen_parameter": 1.07, "slope_cm-1_per_GPa": 3.7, "kinetic_energy_and_motion": "O 99%; stretches Hf–O"}, {"frequency_cm-1": 723, "symmetry": "Au", "allowed_in": "infrared", "gruneisen_parameter": 1.23, "slope_cm-1_per_GPa": 4.7, "kinetic_energy_and_motion": "O 99%; stretches Hf–O"}, {"frequency_cm-1": 723, "symmetry": "Ag", "allowed_in": "Raman", "gruneisen_parameter": 1.21, "slope_cm-1_per_GPa": 4.6, "kinetic_energy_and_motion": "O 99%; stretches Hf–O"}, {"frequency_cm-1": 727, "symmetry": "Au", "allowed_in": "infrared", "gruneisen_parameter": 1.11, "slope_cm-1_per_GPa": 4.2, "kinetic_energy_and_motion": "O 99%; stretches Hf–O"}, {"frequency_cm-1": 750, "symmetry": "Au", "allowed_in": "infrared", "gruneisen_parameter": 0.79, "slope_cm-1_per_GPa": 3.1, "kinetic_energy_and_motion": "O 95%; stretches Hf–O"}, {"frequency_cm-1": 758, "symmetry": "Ag", "allowed_in": "Raman", "gruneisen_parameter": 0.83, "slope_cm-1_per_GPa": 3.3, "kinetic_energy_and_motion": "O 93%; stretches Hf–O"}, {"frequency_cm-1": 765, "symmetry": "Ag", "allowed_in": "Raman", "gruneisen_parameter": 0.78, "slope_cm-1_per_GPa": 3.2, "kinetic_energy_and_motion": "O 99%; stretches Hf–O"}], "bulk_modulus_GPa": 190, "percent_change_of_axes_for_1_percent_of_volume": {"a": 0.41, "b": 0.55, "c": 0.07}}, "structure": {"cell": {"a": 5.124, "b": 5.304, "c": 10.385, "alpha": 89.94, "beta": 89.92, "gamma": 80.54}, "sites": [["Hf", "2i", 0.2232, 0.2082, 0.4791], ["Hf", "2i", 0.2236, 0.2084, 0.9794], ["Hf", "2i", 0.2244, 0.7089, 0.7712], ["Zr", "2i", 0.224, 0.7088, 0.2711], ["O", "2i", 0.0497, 0.9791, 0.1281], ["O", "2i", 0.0504, 0.4769, 0.1206], ["O", "2i", 0.0526, 0.9777, 0.6284], ["O", "2i", 0.0536, 0.4797, 0.6207], ["O", "2i", 0.4289, 0.3458, 0.8335], ["O", "2i", 0.4303, 0.342, 0.3333], ["O", "2i", 0.4306, 0.844, 0.4175], ["O", "2i", 0.4314, 0.8451, 0.9164]], "relaxed_in": "r²SCAN", "starting_structure": "an ordered model of a disordered alloy, made by putting other elements into a structure from the Materials Project or the Crystallography Open Database and relaxing it with the learned potential PET-OMat"}, "ground_state": {"method": "r²SCAN", "program": "dft", "energy_above_hull_meV_per_atom": 0, "magnetic_order": "none"}, "notes_on_the_results": {"notes": ["The lines at 110, 115, 203, 217, 252, 290, 293, 334, 480, 489, 495 and 508 cm⁻¹ move too unevenly on the two sides to have a single slope. Squeezing and stretching give Grüneisen parameters of 7.22 and 0.13 at 110 cm⁻¹; 3.92 and 0.92 at 115 cm⁻¹; 2.27 and 1.35 at 203 cm⁻¹; 3.14 and 1.41 at 217 cm⁻¹; 1.16 and 0.41 at 252 cm⁻¹; 0.83 and 0.19 at 290 cm⁻¹; 0.94 and 0.31 at 293 cm⁻¹; 1.42 and 0.85 at 334 cm⁻¹; 0.32 and 0.67 at 480 cm⁻¹; 0.16 and 0.58 at 489 cm⁻¹; 0.00 and 0.56 at 495 cm⁻¹; 0.24 and 0.67 at 508 cm⁻¹. Any other figure for such a line is the mean of the two sides', and counts as no value.", "A separate calculation of its harmonic spectrum, by frozen waves, found no imaginary mode at its own wavevectors."]}, "run_times": {"this_property": ["r²SCAN relaxation in a fixed cell, 11 runs (24 atoms, 144 k-points): from 27 s (3 steps) to 1.9 min (5 steps) on 16 vCPUs, summing to 11 min.", "r²SCAN DFPT Γ-point phonons with their ground state, 3 runs (24 atoms, 40 k-points): 82 to 92 s each on 16 vCPUs (AMD EPYC), summing to 4.3 min.", "Together these used 4.0 vCPU-hours."]}}